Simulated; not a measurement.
{"formula": "CaY", "space_group": "P-3m1", "property": "optical response and colour of a metal", "method": {"name": "r²SCAN", "program": "dft", "known_error": "In our tests on 21 metals, its reflectance near 633 nm missed the measured one by 4 percentage points in the median, but by 19 to 28 in copper, TiN and AuAl₂, and in an earlier test by 38 in VN."}, "notes": ["The spectrum is that of independent particles, without local fields or spin–orbit coupling. The free electrons' damping isn't calculated, but taken as 0.1 eV. The transitions between bands are smeared by 0.1 eV, and their lifetimes, which would smooth peaks and dips, are left out.", "A reflectance is a flat surface's at normal incidence, and the colour is that of its mirror reflection in daylight. They and ε are means over polarisations. The film is free-standing and has that mean ε, and the sunlight is AM1.5G. The sphere is far smaller than the wavelength, and a value for a range is a mean over photon energy.", "These are the figures of the magnetic order that is given, and can change much with that order. The plasma energy and colour can be far off if the moments are false.", "The lowest plasmon is taken as the first energy at which ε₁ rises through zero with an ε₂ under 2, or under 5 if that zero is sharp. The strongest peak of energy loss can lie far higher. Over 8 eV ε₁ often grazes zero, so the plasmon can be many eV wide, and another zero could have counted. Its energy hasn't been tested against measurement.", "The remaining notes are on the crystal's structure and ground state.", "r²SCAN can give a metal moments that are too large, or that the real one lacks, and can choose the wrong order."], "values": {"unscreened_plasma_energy_of_free_electrons_eV": 1.94, "least_unscreened_plasma_energy_over_polarisations_eV": 1.81, "polarisation_of_plasmon_and_onset": "none, as they are those of the mean ε", "lowest_plasmon_eV": 10.32, "interband_onset_eV": null, "reflectance_percent": {"450 nm": 58, "550 nm": 57, "633 nm": 57, "650 nm": 58}, "permittivity_at_633_nm": {"ε1": -5.9, "ε2": 15}, "interband_ε2": {"0.5 eV": 35, "0.75 eV": 27, "1 eV": 26, "1.25 eV": 26, "1.5 eV": 22, "2 eV": 15, "3 eV": 5.3, "5 eV": 2.9}, "plasmonic_quality_−ε1/ε2_at_633_nm": 0.38, "colour_CIELAB": {"L*": 80, "a*": 0, "b*": -1, "C*": 1}, "sunlight_absorbed_by_an_opaque_piece_percent": 43, "daylight_through_a_10_nm_film_percent": 33, "width_of_hyperbolic_range_eV": 0.0, "absorption_of_a_small_sphere_in_water_um2_per_um3": {"400 to 700 nm": 28, "700 to 1350 nm": 5.8}, "mean_interband_ε2_from_800_to_2500_nm": 27}, "structure": {"cell": {"a": 3.739, "c": 12.321}, "sites": [["Ca", "2d", "1/3", "2/3", 0.1352], ["Y", "2d", "1/3", "2/3", 0.6146]], "relaxed_in": "r²SCAN", "starting_structure": "a calculated one from the Alexandria database"}, "ground_state": {"method": "r²SCAN", "program": "dft", "energy_above_hull_meV_per_atom": 43, "magnetic_order": "ferromagnetic"}, "notes_on_the_results": {"notes": ["The free electrons' plasma energy is 1.94 eV (2.0 across c and 1.8 along c). The mean ε₁ first rises through zero at 0.33 eV, but with an ε₂ of 43 that is too damped to count as a plasmon. The lowest zero that is sharp, or has little loss, is the plasmon at 10.32 eV. By axis, the lowest plasmons are: none under 8 eV (a zero at 0.40 eV is too damped) across c and 5.49 eV (a zero at 0.27 eV is too damped) along c.", "Up to 8 eV, the mean ε₂ of the transitions between bands has a local peak of 3.6 at 6.6 eV. It is already over 1 at 0.3 eV, the lowest energy that is looked at, so no onset is given. A clear window, in which it stays under 1 just above the plasmon, is looked for only where the plasmon lies under 5 eV.", "At 633 nm, by axis, ε is −8.1 + 17i across c and −1.5 + 11i along c. Depending on the polarisation, it reflects 62% across c and 47% along c, a contrast of 15 points.", "Between 0.5 and 5 eV, a small sphere of it in water absorbs with its most prominent peak at 3.61 eV, where its cross-section for each volume is 114 μm² per μm³ and ε is −2.3 + 2.8i for the polarisation that absorbs most. The sphere's plasmon needs ε₁ near −3.5 and a small ε₂.", "From 1.18 eV to 1.66 eV, ε₁ is negative for one polarisation and positive for another, and that is the widest of several such stretches. But to count as hyperbolic it has to be larger in size than ε₂ in both, and no such range is 0.05 eV wide. Within that stretch it comes nearest at 1.32 eV, where ε is 5.2 + 25i across c and −5.5 + 26i along c."]}, "run_times": {"this_property": ["r²SCAN single point with independent-particle optics (4 atoms, 1,800 k-points, 83 bands, k·p interpolation between the k-points, spin-polarised): 68 s on 16 vCPUs (Intel Xeon)."]}}